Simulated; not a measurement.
{"formula": "Cu2MnTi3S8", "space_group": "R-3m", "property": "surface energy and work function", "of": {"face": "(1 0 -1 1)", "terminations": ["half a plane of S, with Cu at 0.74 Å, Ti at 1.46 Å, Cu at 2.17 Å, 4 S at 2.93 Å and MnTi2 at 4.33 Å beneath it as cut", "half a plane of S, with MnTi2 at 1.38 Å, 4 S at 2.78 Å and Cu at 3.54 Å beneath it as cut"]}, "method": {"name": "r²SCAN on a slab", "program": "dft"}, "notes": ["The cut leaves half of one plane on each side, and a face that ends in a whole plane can have very different values.", "The cut breaks 6.9 Ti–S (2.43 to 2.46 Å), 4.6 Cu–S (2.25 to 2.28 Å) and 4.6 Mn–S (2.47 Å) bonds per nm², for the two new faces together.", "The slab's two sides differ, so its energy and stress are their means, and any pair of numbers is in the order of the terminations.", "The slab is bare and stoichiometric. A learned potential (PET-OMat) chose its cut and starting positions, from which r²SCAN relaxed it, with its middle held.", "The remaining notes are on the crystal's structure and ground state.", "Without a U, r²SCAN can turn an insulating sulfide or selenide with moments into a metal, as r²SCAN did GaV₄S₈ in our tests, though most such metals had no gap in HSE06 either.", "r²SCAN can give a metal moments that are too large, or that the real one lacks, and can choose the wrong order."], "caution": "Some of these results are doubtful; see the notes after them.", "values": {"mean_surface_energy_J_per_m2": null, "work_function_eV": null}, "structure": {"cell": {"a": 7.029, "c": 17.559}, "sites": [["Cu", "6c", 0, 0, 0.3758], ["Mn", "3a", 0, 0, 0], ["Ti", "9d", 0.5, 0, 0.5], ["S", "6c", 0, 0, 0.2462], ["S", "18h", 0.1599, 0.8401, 0.087]], "relaxed_in": "r²SCAN", "starting_structure": "a calculated one from the Materials Project", "slab": {"atoms": 28, "thickness_A": 11.5, "surface_cell": {"a": 7.03, "b": 7.12, "gamma": 119.6}}}, "ground_state": {"method": "r²SCAN", "program": "dft", "energy_above_hull_meV_per_atom": 0, "magnetic_order": "ferromagnetic"}, "notes_on_the_results": {"notes": ["The slab, or the cell that it's set against, may not have kept the crystal's state of spins and orbitals. So its figures are unreliable, and none is given as a value."], "on_the_method": {"known_error": "None applies, since it gives no value."}}, "run_times": {"this_property": ["The learned potential PET-OMat, first guess at the structure, which DFT may not use (14 atoms): 6 s on 4 vCPUs (AMD EPYC).", "The learned potential PET-OMat, screening and relaxations of candidate slabs, 3 runs (at most 96 atoms): from 2.1 min (1 face) to 6.2 min (13 faces) on 16 vCPUs (AMD EPYC), summing to 10 min.", "r²SCAN relaxation in a fixed cell, 5 runs (spin-polarised, cell with vacuum): from 2.2 min (28 atoms, 36 k-points, 6 steps) to 6.8 min (42 atoms, 36 k-points, 7 steps) on 16 vCPUs, summing to 19 min.", "r²SCAN single point, 9 runs (spin-polarised): from 43 s (14 atoms, 768 k-points) to 7.6 min (28 atoms, 480 k-points) on 16 vCPUs, summing to 32 min.", "Together these used 16 vCPU-hours.", "These runs were for 5 cuts of its faces together."]}}